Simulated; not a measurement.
{"formula": "Ba3TiTa4O15", "space_group": "Pc", "property": "refractive index and optical absorption", "method": {"name": "r²SCAN by independent particles, moved to HSE06's gap, without excitons, local fields, phonons or spin–orbit coupling", "program": "dft", "known_error": "In our tests on 54 crystals with direct gaps over 1.2 eV, it missed the refractive index measured below the gap by 3% on average, while Abbe numbers were about a quarter too high, and absorption near the edge was often only half the measured."}, "notes": ["The onsets share the error of HSE06's gap. In our tests on 25 oxides of early transition metals to which it gave 2 to 4 eV, HSE06 missed the measured gap, mostly an edge of absorption, by 0.4 eV on average, and was usually too wide.", "Coordinates of k are in the reciprocal axes of the conventional cell.", "The remaining notes are on the crystal's structure and ground state.", "The gap in r²SCAN is typically 20 to 30% too narrow, by our tests."], "caution": "Some of these results are doubtful; see the notes after them.", "values": {"refractive_index_at_long_wavelengths": 2.12, "electronic_permittivity": 4.47, "refractive_index_at_589_nm": 2.17, "refractive_index_at_589_nm_by_polarisation": {"along b": 2.15, "along c": 2.17, "along a": 2.2}, "birefringence_at_long_wavelengths": 0.036, "birefringence_at_589_nm": 0.042, "abbe_number": 27, "onset_of_direct_absorption_at_1_per_μm_eV": 4.66, "onset_above_band_gap_eV": 0.77, "onset_of_direct_absorption_at_10_per_μm_eV": 4.99, "direct_absorption_at_589_nm_per_μm": 0, "efficiency_of_an_ideal_solar_cell_0.5_μm_thick_by_direct_absorption_percent": 0.0}, "structure": {"cell": {"a": 3.979, "b": 12.619, "c": 12.558, "beta": 90.14}, "sites": [["Ba", "2a", 0, 0.0662, 0], ["Ba", "2a", 0.0001, 0.401, 0.3533], ["Ba", "2a", 0.0053, 0.2477, 0.6584], ["Ti", "2a", 0.4724, 0.1708, 0.4498], ["Ta", "2a", 0.4995, 0.325, 0.879], ["Ta", "2a", 0.5042, 0.4626, 0.5912], ["Ta", "2a", 0.5065, 0.0365, 0.7408], ["Ta", "2a", 0.4875, 0.2498, 0.1666], ["O", "2a", 0.0125, 0.0423, 0.7396], ["O", "2a", 0.0129, 0.3269, 0.8687], ["O", "2a", 0.0125, 0.4592, 0.5839], ["O", "2a", 0.011, 0.2488, 0.1624], ["O", "2a", 0.0267, 0.1737, 0.4552], ["O", "2a", 0.5125, 0.4649, 0.947], ["O", "2a", 0.5116, 0.031, 0.3809], ["O", "2a", 0.5133, 0.182, 0.8021], ["O", "2a", 0.5132, 0.3888, 0.7298], ["O", "2a", 0.5135, 0.3233, 0.5186], ["O", "2a", 0.5157, 0.1073, 0.5936], ["O", "2a", 0.5136, 0.0934, 0.1568], ["O", "2a", 0.5159, 0.2419, 0.0067], ["O", "2a", 0.5165, 0.405, 0.1728], ["O", "2a", 0.5169, 0.2513, 0.3195]], "relaxed_in": "r²SCAN", "starting_structure": "a calculated one from the Materials Project"}, "ground_state": {"method": "r²SCAN", "program": "dft", "energy_above_hull_meV_per_atom": 7, "magnetic_order": "none"}, "notes_on_the_results": {"notes": ["Every transition is moved up by 1.11 eV, which makes the least direct gap 4.46 eV, as in HSE06. The band gap in HSE06 is 3.89 eV, and without phonons nothing is absorbed between the two.", "The transition across r²SCAN's least direct gap, at the zone-boundary point k = (0.5, 0, 0), is forbidden or nearly so: its Kane energy 2|p|²/m is under 0.01 eV. The first transition at that point whose mean Kane energy is 1 eV or more lies 1.58 eV higher.", "The polarisations' onsets lie close together: their spread, from where one reaches 1 per μm to where all do, is 0.05 eV.", "Up to 11 eV, the mean ε₂, smoothed by 0.1 eV, has a peak of 6.1 at 6.9 eV.", "Spin–orbit coupling, which is left out, narrows the least direct gap by 0.07 eV, and may move the onsets by as much."]}, "run_times": {"this_property": ["HSE06 single point with band energies (46 atoms, 20 k-points, bands at 8 k-points): 99 s on 32 vCPUs (AMD EPYC).", "r²SCAN single point with independent-particle optics (46 atoms, 32 k-points, 400 bands, k·p interpolation between the k-points): 2.8 min on 16 vCPUs (AMD EPYC).", "r²SCAN single point with independent-particle optics (46 atoms, 32 k-points, 1 k-point for the optics, 151 empty bands): 60 s on 16 vCPUs (AMD EPYC).", "Together these used 1.9 vCPU-hours."]}}